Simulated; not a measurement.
{"formula": "LiAgI2Br6", "space_group": "P-1", "property": "orbital make-up of the electronic states", "method": {"name": "r²SCAN+rVV10, with Löwdin's projections of the states", "program": "our DFT code", "known_error": "In our tests on 61 crystals, our DFT code and VASP agreed within 0.05 eV on a centre and 1 point on a share nine times in ten, but another choice of orbitals often changes a share by 10 to 60% of itself, and typically moves a centre by 0.1 eV, or by 0.3 for an early metal's d and 0.7 for a metal's p."}, "notes": ["Our DFT code projects the states on free atoms' orbitals, made orthogonal by Löwdin's method, and our own script averages over energy, so counts and shares are approximate.", "A shell's centre is the mean energy of the middle 80% of its filled states, over all its element's atoms, and its marks are the means around their 10% and 90% points. Its count includes its share of the bonds, so a formally empty shell has one too.", "Energies are from the valence-band top, and states are counted down to −12 eV, or −17 for I 5p and Br 4p. A shell may have gaps between its marks, so its centre is a mean and needn't be a level. Weight in a distant band can pull a mark far out, and the centre too.", "The shares of the highest filled and the lowest empty state are means over any states that are degenerate with them. Those within 0.3 eV can differ, since a flatter band nearby can outweigh that state.", "The rest of the states lies in shells that aren't named, such as most elements' outer s, or in no orbital, as between the atoms. Most metals' empty p shells aren't projected on, so their neighbours' counts and shares take in part of that weight.", "These states are calculated without spin–orbit coupling, which would split Br 4p and I 5p.", "The remaining notes are on the crystal's structure and ground state.", "r²SCAN+rVV10 puts Cu's and Ag's filled d levels too high, so such a compound's gap is typically 1 to 2 eV too narrow, and can close."], "caution": "The crystal's structure or ground state is in some doubt; see the notes after the results.", "structure": {"cell": {"a": 5.847, "b": 7.399, "c": 8.46, "alpha": 94.6, "beta": 112.49, "gamma": 110.15}, "sites": [["Li", "1a", 0, 0, 0], ["Ag", "1b", 0, 0, 0.5], ["I", "2i", 0.3322, 0.7511, 0.1713], ["Br", "2i", 0.1575, 0.2094, 0.3148], ["Br", "2i", 0.1019, 0.7176, 0.4052], ["Br", "2i", 0.4829, 0.2599, 0.0653]], "relaxed_in": "r²SCAN+rVV10", "starting_structure": "a calculated one from the Alexandria database"}, "values": {"filled_shells": {"Ag 4d": {"electrons_per_atom": 9.5, "centre_eV": -4.39, "lower_mark_eV": -5.5, "upper_mark_eV": -2.5}, "I 5p": {"electrons_per_atom": 4.8, "centre_eV": -2.09, "lower_mark_eV": -4.8, "upper_mark_eV": -0.3}, "Br 4p": {"electrons_per_atom": 5.3, "centre_eV": -2.06, "lower_mark_eV": -4.6, "upper_mark_eV": -0.7}}, "shares_within_0.3_eV_of_the_valence_band_top_percent": {"I 5p": 53, "Br 4p": 43, "Ag 4d": 3, "the rest": 1}, "shares_within_0.3_eV_of_the_conduction_band_bottom_percent": {"Br 4p": 67, "Ag 4d": 18, "I 5p": 13, "the rest": 2}, "shares_of_the_highest_filled_state_percent": {"I 5p": 60, "Br 4p": 38, "Ag 4d": 2, "the rest": 1}, "shares_of_the_lowest_empty_state_percent": {"Br 4p": 67, "Ag 4d": 19, "I 5p": 12, "the rest": 3}}, "ground_state": {"method": "r²SCAN+rVV10", "program": "our DFT code", "energy_above_hull_meV_per_atom": 56, "magnetic_order": "none"}, "notes_on_the_results": {"notes": ["The remaining notes are on the crystal's structure and ground state.", "The crystal's relaxation moved far from the starting structure."]}, "run_times": {"this_property": ["Our DFT code, r²SCAN+rVV10 single point with density of states (10 atoms, 120 k-points, 792-point k-mesh for the density of states): 81 s on 16 vCPUs (Intel Xeon)."]}}